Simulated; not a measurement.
{"material": "amorphous Si₀.₈Y₀.₂O₁.₉ on GaN", "family": "amorphous insulators on GaN and silicon carbide", "design": {"channel": "GaN", "host": "Si", "guest": "Y", "share": 0.2, "nitrogen": 0}, "what": "one periodic stack of amorphous Si₀.₈Y₀.₂O₁.₉ and GaN(0001), with two interfaces", "formula": "Ga120Y8H18N120O85Si32", "method": "Quenched from the melt with the learned potential PET-MAD, and partly relaxed in r²SCAN with the channel's inner planes held. The barriers use this stack's line-up, HSE06 edges for the channel, and dielectric-dependent PBE0 edges for the vibrating glass. The channel is two mirrored halves, whose backs are capped with hydrogen and face each other across a gap.", "check_against_measurements": {"summary": "Barriers for holes were compared with 18 photoemission values from three groups, mostly of simple oxides on GaN. A change of insulator within one group's values was 0.63 eV off, against 1.03 eV for predicting no change, but among the metal oxides alone it was hardly better than predicting no change. Barriers for electrons failed the same check (1.6 eV off, no better than no change), and oxynitrides, the interface's own dipole and the other properties are unchecked.", "properties": {"barrier for holes": {"bar": "missed, with an error in a change of 0.63 eV, where 0.5 was allowed and predicting no change gives 1.03", "least_change_taken_as_resolved": "0.65 eV"}}, "failed": {"barrier for electrons": "an error in a change of 1.63 eV, against a bar of 0.50 and 1.60 for predicting no change"}}, "known_limit": "Against 12 measured cases on GaN and SiC, ten of this method's conduction edges were within about 0.8 eV, as often high as low. MgO's was about 3 eV too low, and that of an oxide of Al and Ti 1.5 eV too high. So a change in the barrier for electrons between insulators was no better than predicting none.", "caveats": ["By our own rule, a cell is partly crystallised if its cations' strongest Bragg peak is over half a perfect crystal's. Glassy ones have 0.15 to 0.4 of it, and some lie between.", "The hybrid's gaps of these glasses can miss those of real films by about 2 eV either way. Silica's is 9.9 eV against a measured 8.9 (Afanas'ev and Stesmans, 2000), and MgO's barriers on GaN are 2.3 eV for holes and 0.1 for electrons, against a measured 1.2 and 2.8 (Supardan and colleagues, 2019)."], "against_photoemission": "This very pair wasn't compared. In the check's SiO₂ on GaN, the barrier for holes is within 0.1 eV of the median of 2 series of measurements (whose values span 1.2 eV). This design may miss by another amount.", "quench_ps": 13.8, "partly_crystallised": false, "strongest_bragg_peak_of_the_cations": 0.235, "barriers_ev": {"electrons": 3.512, "holes": 1.879}, "r2scan_gap_at_one_k_point_ev": 2.427, "largest_force_left_ev_angstrom": 0.124, "structure_from_learned_potential": {"lattice_angstrom": [[9.567, 5.524, 0.0], [-9.567, 5.524, 0.0], [0.0, 0.0, 46.6]], "sites_fractional": [["Ga", 0.9995, 0.5017, 0.6029], ["Ga", 0.1538, 0.8313, 0.6053], ["Ga", 0.9934, 0.999, 0.6008], ["Ga", 0.1715, 0.3339, 0.605], ["Ga", 0.322, 0.6576, 0.6022], ["Ga", 0.3364, 0.1691, 0.6034], ["Ga", 0.5019, 0.5042, 0.5998], ["Ga", 0.6609, 0.8357, 0.6034], ["Ga", 0.4997, 0.0044, 0.5993], ["Ga", 0.6667, 0.3371, 0.5993], ["Ga", 0.8304, 0.6687, 0.5982], ["Ga", 0.8372, 0.1712, 0.6021], ["N", 0.162, 0.6716, 0.5893], ["N", 0.3266, 0.9979, 0.5905], ["N", 0.1663, 0.1648, 0.5893], ["N", 0.3313, 0.498, 0.5876], ["N", 0.4907, 0.83, 0.589], ["N", 0.4986, 0.3334, 0.5872], ["N", 0.6642, 0.6734, 0.5878], ["N", 0.8265, 0.0, 0.5882], ["N", 0.6695, 0.1704, 0.5876], ["N", 0.8337, 0.5008, 0.5863], ["N", 0.9982, 0.8353, 0.5871], ["N", 0.0073, 0.3381, 0.5896], ["Ga", 0.1657, 0.6678, 0.5471], ["Ga", 0.331, 0.9994, 0.5471], ["Ga", 0.167, 0.1671, 0.5471], ["Ga", 0.332, 0.4991, 0.5463], ["Ga", 0.4986, 0.8318, 0.5467], ["Ga", 0.4994, 0.3329, 0.5458], ["Ga", 0.6661, 0.668, 0.5459], ["Ga", 0.832, 0.9996, 0.5464], ["Ga", 0.6681, 0.1676, 0.5458], ["Ga", 0.8341, 0.4998, 0.5454], ["Ga", 0.001, 0.834, 0.5459], ["Ga", 0.0021, 0.3346, 0.5472], ["N", 0.0, 0.5, 0.5326], ["N", 0.1667, 0.8333, 0.5326], ["N", 0.0, 0.0, 0.5326], ["N", 0.1667, 0.3333, 0.5326], ["N", 0.3333, 0.6667, 0.5326], ["N", 0.3333, 0.1667, 0.5326], ["N", 0.5, 0.5, 0.5326], ["N", 0.6667, 0.8333, 0.5326], ["N", 0.5, 0.0, 0.5326], ["N", 0.6667, 0.3333, 0.5326], ["N", 0.8333, 0.6667, 0.5326], ["N", 0.8333, 0.1667, 0.5326], ["Ga", 0.0, 0.5, 0.4906], ["Ga", 0.1667, 0.8333, 0.4906], ["Ga", 0.0, 0.0, 0.4906], ["Ga", 0.1667, 0.3333, 0.4906], ["Ga", 0.3333, 0.6667, 0.4906], ["Ga", 0.3333, 0.1667, 0.4906], ["Ga", 0.5, 0.5, 0.4906], ["Ga", 0.6667, 0.8333, 0.4906], ["Ga", 0.5, 0.0, 0.4906], ["Ga", 0.6667, 0.3333, 0.4906], ["Ga", 0.8333, 0.6667, 0.4906], ["Ga", 0.8333, 0.1667, 0.4906], ["N", 0.1667, 0.6667, 0.4769], ["N", 0.3333, 1.0, 0.4769], ["N", 0.1667, 0.1667, 0.4769], ["N", 0.3333, 0.5, 0.4769], ["N", 0.5, 0.8333, 0.4769], ["N", 0.5, 0.3333, 0.4769], ["N", 0.6667, 0.6667, 0.4769], ["N", 0.8333, 1.0, 0.4769], ["N", 0.6667, 0.1667, 0.4769], ["N", 0.8333, 0.5, 0.4769], ["N", 0.0, 0.8333, 0.4769], ["N", 1.0, 0.3333, 0.4769], ["Ga", 0.1667, 0.6667, 0.4349], ["Ga", 0.3333, 1.0, 0.4349], ["Ga", 0.1667, 0.1667, 0.4349], ["Ga", 0.3333, 0.5, 0.4349], ["Ga", 0.5, 0.8333, 0.4349], ["Ga", 0.5, 0.3333, 0.4349], ["Ga", 0.6667, 0.6667, 0.4349], ["Ga", 0.8333, 1.0, 0.4349], ["Ga", 0.6667, 0.1667, 0.4349], ["Ga", 0.8333, 0.5, 0.4349], ["Ga", 0.0, 0.8333, 0.4349], ["Ga", 1.0, 0.3333, 0.4349], ["N", 0.0, 0.5, 0.4212], ["N", 0.1667, 0.8333, 0.4212], ["N", 0.0, 0.0, 0.4212], ["N", 0.1667, 0.3333, 0.4212], ["N", 0.3333, 0.6667, 0.4212], ["N", 0.3333, 0.1667, 0.4212], ["N", 0.5, 0.5, 0.4212], ["N", 0.6667, 0.8333, 0.4212], ["N", 0.5, 0.0, 0.4212], ["N", 0.6667, 0.3333, 0.4212], ["N", 0.8333, 0.6667, 0.4212], ["N", 0.8333, 0.1667, 0.4212], ["Ga", 0.0, 0.5, 0.3792], ["Ga", 0.1667, 0.8333, 0.3792], ["Ga", 0.0, 0.0, 0.3792], ["Ga", 0.1667, 0.3333, 0.3792], ["Ga", 0.3333, 0.6667, 0.3792], ["Ga", 0.3333, 0.1667, 0.3792], ["Ga", 0.5, 0.5, 0.3792], ["Ga", 0.6667, 0.8333, 0.3792], ["Ga", 0.5, 0.0, 0.3792], ["Ga", 0.6667, 0.3333, 0.3792], ["Ga", 0.8333, 0.6667, 0.3792], ["Ga", 0.8333, 0.1667, 0.3792], ["N", 0.1667, 0.6667, 0.3654], ["N", 0.3333, 1.0, 0.3654], ["N", 0.1667, 0.1667, 0.3654], ["N", 0.3333, 0.5, 0.3654], ["N", 0.5, 0.8333, 0.3654], ["N", 0.5, 0.3333, 0.3654], ["N", 0.6667, 0.6667, 0.3654], ["N", 0.8333, 1.0, 0.3654], ["N", 0.6667, 0.1667, 0.3654], ["N", 0.8333, 0.5, 0.3654], ["N", 0.0, 0.8333, 0.3654], ["N", 1.0, 0.3333, 0.3654], ["H", 0.3333, 1.0, 0.3435], ["H", 0.1667, 0.1667, 0.3435], ["H", 0.3333, 0.5, 0.3435], ["H", 0.5, 0.8333, 0.3435], ["H", 0.6667, 0.6667, 0.3435], ["H", 0.6667, 0.1667, 0.3435], ["H", 0.8333, 0.5, 0.3435], ["H", 0.0, 0.8333, 0.3435], ["H", 1.0, 0.3333, 0.3435], ["Ga", 1.0, 0.5046, 0.0012], ["Ga", 0.1667, 0.8325, 0.0061], ["Ga", 0.9981, 0.0023, 0.0015], ["Ga", 0.162, 0.3363, 0.9975], ["Ga", 0.3349, 0.6671, 0.9994], ["Ga", 0.3301, 0.172, 0.9991], ["Ga", 0.4943, 0.4968, 0.0015], ["Ga", 0.6636, 0.8302, 0.0015], ["Ga", 0.5073, 0.0076, 0.9957], ["Ga", 0.6535, 0.3163, 0.9995], ["Ga", 0.827, 0.6623, 0.0005], ["Ga", 0.8325, 0.1629, 0.9991], ["N", 0.1708, 0.6692, 0.0154], ["N", 0.3346, 0.0029, 0.0113], ["N", 0.1636, 0.1718, 0.0145], ["N", 0.3277, 0.4976, 0.0135], ["N", 0.499, 0.8344, 0.0138], ["N", 0.4973, 0.3319, 0.0141], ["N", 0.6624, 0.6644, 0.015], ["N", 0.829, 0.9951, 0.0141], ["N", 0.6694, 0.1623, 0.0147], ["N", 0.8247, 0.4923, 0.0121], ["N", 0.9975, 0.8305, 0.0133], ["N", 0.9968, 0.3337, 0.0129], ["Ga", 0.168, 0.666, 0.057], ["Ga", 0.3363, 0.0025, 0.0552], ["Ga", 0.1669, 0.1687, 0.0557], ["Ga", 0.3319, 0.4992, 0.0554], ["Ga", 0.4998, 0.8338, 0.0552], ["Ga", 0.5001, 0.3333, 0.0558], ["Ga", 0.6657, 0.6667, 0.0563], ["Ga", 0.8322, 0.9996, 0.0558], ["Ga", 0.6672, 0.1655, 0.0557], ["Ga", 0.8314, 0.498, 0.0551], ["Ga", 0.9986, 0.8332, 0.0563], ["Ga", 0.9999, 0.3324, 0.0551], ["N", 0.0, 0.5, 0.0695], ["N", 0.1667, 0.8333, 0.0695], ["N", 0.0, 0.0, 0.0695], ["N", 0.1667, 0.3333, 0.0695], ["N", 0.3333, 0.6667, 0.0695], ["N", 0.3333, 0.1667, 0.0695], ["N", 0.5, 0.5, 0.0695], ["N", 0.6667, 0.8333, 0.0695], ["N", 0.5, 0.0, 0.0695], ["N", 0.6667, 0.3333, 0.0695], ["N", 0.8333, 0.6667, 0.0695], ["N", 0.8333, 0.1667, 0.0695], ["Ga", 0.0, 0.5, 0.1115], ["Ga", 0.1667, 0.8333, 0.1115], ["Ga", 0.0, 0.0, 0.1115], ["Ga", 0.1667, 0.3333, 0.1115], ["Ga", 0.3333, 0.6667, 0.1115], ["Ga", 0.3333, 0.1667, 0.1115], ["Ga", 0.5, 0.5, 0.1115], ["Ga", 0.6667, 0.8333, 0.1115], ["Ga", 0.5, 0.0, 0.1115], ["Ga", 0.6667, 0.3333, 0.1115], ["Ga", 0.8333, 0.6667, 0.1115], ["Ga", 0.8333, 0.1667, 0.1115], ["N", 0.1667, 0.6667, 0.1252], ["N", 0.3333, 1.0, 0.1252], ["N", 0.1667, 0.1667, 0.1252], ["N", 0.3333, 0.5, 0.1252], ["N", 0.5, 0.8333, 0.1252], ["N", 0.5, 0.3333, 0.1252], ["N", 0.6667, 0.6667, 0.1252], ["N", 0.8333, 1.0, 0.1252], ["N", 0.6667, 0.1667, 0.1252], ["N", 0.8333, 0.5, 0.1252], ["N", 0.0, 0.8333, 0.1252], ["N", 1.0, 0.3333, 0.1252], ["Ga", 0.1667, 0.6667, 0.1672], ["Ga", 0.3333, 1.0, 0.1672], ["Ga", 0.1667, 0.1667, 0.1672], ["Ga", 0.3333, 0.5, 0.1672], ["Ga", 0.5, 0.8333, 0.1672], ["Ga", 0.5, 0.3333, 0.1672], ["Ga", 0.6667, 0.6667, 0.1672], ["Ga", 0.8333, 1.0, 0.1672], ["Ga", 0.6667, 0.1667, 0.1672], ["Ga", 0.8333, 0.5, 0.1672], ["Ga", 0.0, 0.8333, 0.1672], ["Ga", 1.0, 0.3333, 0.1672], ["N", 0.0, 0.5, 0.1809], ["N", 0.1667, 0.8333, 0.1809], ["N", 0.0, 0.0, 0.1809], ["N", 0.1667, 0.3333, 0.1809], ["N", 0.3333, 0.6667, 0.1809], ["N", 0.3333, 0.1667, 0.1809], ["N", 0.5, 0.5, 0.1809], ["N", 0.6667, 0.8333, 0.1809], ["N", 0.5, 0.0, 0.1809], ["N", 0.6667, 0.3333, 0.1809], ["N", 0.8333, 0.6667, 0.1809], ["N", 0.8333, 0.1667, 0.1809], ["Ga", 0.0, 0.5, 0.2229], ["Ga", 0.1667, 0.8333, 0.2229], ["Ga", 0.0, 0.0, 0.2229], ["Ga", 0.1667, 0.3333, 0.2229], ["Ga", 0.3333, 0.6667, 0.2229], ["Ga", 0.3333, 0.1667, 0.2229], ["Ga", 0.5, 0.5, 0.2229], ["Ga", 0.6667, 0.8333, 0.2229], ["Ga", 0.5, 0.0, 0.2229], ["Ga", 0.6667, 0.3333, 0.2229], ["Ga", 0.8333, 0.6667, 0.2229], ["Ga", 0.8333, 0.1667, 0.2229], ["N", 0.1667, 0.6667, 0.2367], ["N", 0.3333, 1.0, 0.2367], ["N", 0.1667, 0.1667, 0.2367], ["N", 0.3333, 0.5, 0.2367], ["N", 0.5, 0.8333, 0.2367], ["N", 0.5, 0.3333, 0.2367], ["N", 0.6667, 0.6667, 0.2367], ["N", 0.8333, 1.0, 0.2367], ["N", 0.6667, 0.1667, 0.2367], ["N", 0.8333, 0.5, 0.2367], ["N", 0.0, 0.8333, 0.2367], ["N", 1.0, 0.3333, 0.2367], ["H", 0.3333, 1.0, 0.2586], ["H", 0.1667, 0.1667, 0.2586], ["H", 0.3333, 0.5, 0.2586], ["H", 0.5, 0.8333, 0.2586], ["H", 0.6667, 0.6667, 0.2586], ["H", 0.6667, 0.1667, 0.2586], ["H", 0.8333, 0.5, 0.2586], ["H", 0.0, 0.8333, 0.2586], ["H", 1.0, 0.3333, 0.2586], ["O", 0.1597, 0.6407, 0.6905], ["O", 0.8099, 0.5272, 0.6844], ["O", 0.9019, 0.3289, 0.8352], ["O", 0.6382, 0.3409, 0.732], ["O", 0.153, 0.9601, 0.9338], ["Si", 0.824, 0.5136, 0.6491], ["O", 0.0555, 0.3442, 0.6845], ["O", 0.8683, 0.1793, 0.6402], ["O", 0.7556, 0.2842, 0.7882], ["O", 0.0082, 0.034, 0.9635], ["O", 0.9064, 0.1517, 0.904], ["Si", 0.1506, 0.0404, 0.854], ["O", 0.2141, 0.2996, 0.6427], ["O", 0.3255, 0.333, 0.7827], ["Si", 0.0383, 0.9103, 0.7975], ["O", 0.4136, 0.1664, 0.7623], ["Y", 0.5884, 0.1989, 0.6733], ["Si", 0.0957, 0.7175, 0.7595], ["Si", 0.5562, 0.1776, 0.9331], ["O", 0.1694, 0.3391, 0.8788], ["Si", 0.2739, 0.6391, 0.6694], ["O", 0.5356, 0.0369, 0.6387], ["O", 0.2639, 0.1835, 0.84], ["O", 0.1549, 0.3888, 0.9579], ["O", 0.0401, 0.564, 0.8698], ["O", 0.874, 0.7941, 0.6837], ["O", 0.2047, 0.1858, 0.7367], ["O", 0.4379, 0.0971, 0.7087], ["Si", 0.422, 0.4952, 0.7712], ["Y", 0.1356, 0.1969, 0.6969], ["O", 0.4252, 0.5797, 0.8793], ["O", 0.11, 0.8321, 0.6458], ["Y", 0.7292, 0.8881, 0.7013], ["Si", 0.1734, 0.6536, 0.8905], ["O", 0.3994, 0.8093, 0.8153], ["O", 0.7961, 0.6653, 0.9623], ["Si", 0.6056, 0.4446, 0.9017], ["O", 0.4461, 0.3665, 0.8901], ["O", 0.3686, 0.8116, 0.6628], ["Si", 0.5248, 0.1777, 0.7384], ["O", 0.6761, 0.1518, 0.9191], ["O", 0.6488, 0.2929, 0.8379], ["O", 0.6419, 0.8488, 0.8008], ["Si", 0.6513, 0.638, 0.9494], ["Y", 0.3203, 0.433, 0.9177], ["O", 0.5053, 0.5092, 0.9619], ["O", 0.0561, 0.5695, 0.9647], ["O", 0.0644, 0.9126, 0.8316], ["O", 0.6383, 0.7834, 0.9577], ["O", 0.7234, 0.8729, 0.7452], ["Si", 0.7062, 0.4589, 0.8442], ["Si", 0.0108, 0.8892, 0.6607], ["Si", 0.7398, 0.2347, 0.8224], ["Si", 0.5372, 0.9106, 0.6569], ["O", 0.6182, 0.619, 0.6974], ["Si", 0.7799, 0.6429, 0.7006], ["O", 0.6174, 0.8377, 0.6426], ["O", 0.3125, 0.7272, 0.8712], ["O", 0.3909, 0.2099, 0.6438], ["Si", 0.7682, 0.9239, 0.7776], ["O", 0.5825, 0.5453, 0.7743], ["O", 0.4103, 0.0577, 0.9187], ["Si", 0.7759, 0.1911, 0.7618], ["O", 0.1261, 0.9995, 0.6834], ["O", 0.1863, 0.7809, 0.9096], ["Si", 0.2809, 0.6666, 0.7995], ["O", 0.8181, 0.0899, 0.7788], ["O", 0.1535, 0.1913, 0.9189], ["O", 0.8154, 0.6534, 0.7331], ["Si", 0.0564, 0.1867, 0.8909], ["Si", 0.3734, 0.3461, 0.6517], ["Si", 0.9903, 0.5022, 0.8374], ["O", 0.1346, 0.5714, 0.8181], ["O", 0.4922, 0.49, 0.6388], ["Si", 0.2751, 0.1824, 0.7663], ["O", 0.234, 0.713, 0.7708], ["Y", 0.2448, 0.8896, 0.6947], ["O", 0.3843, 0.609, 0.687], ["O", 0.5195, 0.9447, 0.9597], ["O", 0.6375, 0.5957, 0.9159], ["Si", 0.4608, 0.7385, 0.8795], ["O", 0.8947, 0.2855, 0.7401], ["O", 0.6057, 0.3399, 0.9256], ["O", 0.9753, 0.5589, 0.7525], ["O", 0.0291, 0.059, 0.8704], ["O", 0.8282, 0.1394, 0.9608], ["O", 0.8648, 0.5388, 0.8283], ["O", 0.2467, 0.5752, 0.6376], ["O", 0.3956, 0.5044, 0.7361], ["Y", 0.7483, 0.5027, 0.767], ["O", 0.9027, 0.0863, 0.6899], ["Si", 0.5005, 0.8041, 0.9465], ["O", 0.9605, 0.5051, 0.6413], ["Si", 0.0773, 0.4693, 0.9433], ["O", 0.5531, 0.1884, 0.9685], ["O", 0.5922, 0.4942, 0.8331], ["Si", 0.1492, 0.0944, 0.9458], ["O", 0.3544, 0.5723, 0.7912], ["O", 0.7282, 0.4831, 0.8786], ["O", 0.5054, 0.7999, 0.9121], ["O", 0.1454, 0.8227, 0.7329], ["O", 0.0293, 0.7689, 0.7849], ["Si", 0.833, 0.1967, 0.929], ["Si", 0.5657, 0.8944, 0.8243], ["O", 0.3821, 0.3692, 0.6875], ["Y", 0.9627, 0.4552, 0.7107], ["O", 0.1789, 0.5472, 0.9151], ["Si", 0.2496, 0.9491, 0.9091], ["O", 0.8927, 0.9012, 0.7894], ["O", 0.9554, 0.9602, 0.6387], ["O", 0.616, 0.1045, 0.7485], ["O", 0.5743, 0.8415, 0.8564], ["O", 0.685, 0.3664, 0.6395], ["O", 0.6047, 0.9804, 0.687], ["O", 0.2234, 0.9882, 0.8776], ["O", 0.1668, 0.0502, 0.7847], ["O", 0.3644, 0.6706, 0.96], ["Si", 0.448, 0.5256, 0.7034], ["O", 0.6488, 0.0659, 0.8256], ["Si", 0.9031, 0.2185, 0.6732], ["Y", 0.3743, 0.3996, 0.8471], ["O", 0.7981, 0.2714, 0.6848], ["O", 0.9256, 0.366, 0.93], ["O", 0.2932, 0.2014, 0.9621], ["O", 0.8188, 0.6462, 0.6369]]}, "structure_after_r2scan": {"lattice_angstrom": [[9.567, 5.524, 0.0], [-9.567, 5.524, 0.0], [0.0, 0.0, 46.6]], "sites_fractional": [["Ga", 0.001, 0.5015, 0.6026], ["Ga", 0.1565, 0.8314, 0.6052], ["Ga", 0.9953, 0.9982, 0.6014], ["Ga", 0.1736, 0.3332, 0.6048], ["Ga", 0.3243, 0.6578, 0.6025], ["Ga", 0.3381, 0.1697, 0.6036], ["Ga", 0.5035, 0.5046, 0.5999], ["Ga", 0.6627, 0.8356, 0.6033], ["Ga", 0.502, 0.0049, 0.5995], ["Ga", 0.6681, 0.337, 0.5997], ["Ga", 0.832, 0.6683, 0.5986], ["Ga", 0.8399, 0.1717, 0.6027], ["N", 0.1644, 0.6713, 0.5894], ["N", 0.3292, 0.9987, 0.5905], ["N", 0.1676, 0.1641, 0.5894], ["N", 0.3329, 0.4983, 0.5876], ["N", 0.4928, 0.8305, 0.5892], ["N", 0.5005, 0.3337, 0.5872], ["N", 0.6664, 0.6737, 0.5878], ["N", 0.829, 0.0003, 0.5885], ["N", 0.6721, 0.1709, 0.5878], ["N", 0.8347, 0.5007, 0.5863], ["N", 0.9997, 0.8348, 0.5873], ["N", 0.009, 0.338, 0.5896], ["Ga", 0.1661, 0.6679, 0.5472], ["Ga", 0.3313, 0.9996, 0.5472], ["Ga", 0.1671, 0.1669, 0.5472], ["Ga", 0.3323, 0.4991, 0.5463], ["Ga", 0.4987, 0.8319, 0.5467], ["Ga", 0.4997, 0.333, 0.5459], ["Ga", 0.6665, 0.6681, 0.546], ["Ga", 0.8325, 0.9999, 0.5467], ["Ga", 0.6687, 0.168, 0.546], ["Ga", 0.834, 0.4999, 0.5455], ["Ga", 0.001, 0.834, 0.5461], ["Ga", 0.0022, 0.3345, 0.5472], ["N", 0.0, 0.5, 0.5326], ["N", 0.1667, 0.8333, 0.5326], ["N", 0.0, 0.0, 0.5326], ["N", 0.1667, 0.3333, 0.5326], ["N", 0.3333, 0.6667, 0.5326], ["N", 0.3333, 0.1667, 0.5326], ["N", 0.5, 0.5, 0.5326], ["N", 0.6667, 0.8333, 0.5326], ["N", 0.5, 0.0, 0.5326], ["N", 0.6667, 0.3333, 0.5326], ["N", 0.8333, 0.6667, 0.5326], ["N", 0.8333, 0.1667, 0.5326], ["Ga", 0.0, 0.5, 0.4906], ["Ga", 0.1667, 0.8333, 0.4906], ["Ga", 0.0, 0.0, 0.4906], ["Ga", 0.1667, 0.3333, 0.4906], ["Ga", 0.3333, 0.6667, 0.4906], ["Ga", 0.3333, 0.1667, 0.4906], ["Ga", 0.5, 0.5, 0.4906], ["Ga", 0.6667, 0.8333, 0.4906], ["Ga", 0.5, 0.0, 0.4906], ["Ga", 0.6667, 0.3333, 0.4906], ["Ga", 0.8333, 0.6667, 0.4906], ["Ga", 0.8333, 0.1667, 0.4906], ["N", 0.1667, 0.6667, 0.4769], ["N", 0.3333, 1.0, 0.4769], ["N", 0.1667, 0.1667, 0.4769], ["N", 0.3333, 0.5, 0.4769], ["N", 0.5, 0.8333, 0.4769], ["N", 0.5, 0.3333, 0.4769], ["N", 0.6667, 0.6667, 0.4769], ["N", 0.8333, 1.0, 0.4769], ["N", 0.6667, 0.1667, 0.4769], ["N", 0.8333, 0.5, 0.4769], ["N", 0.0, 0.8333, 0.4769], ["N", 1.0, 0.3333, 0.4769], ["Ga", 0.1667, 0.6667, 0.4349], ["Ga", 0.3333, 1.0, 0.4349], ["Ga", 0.1667, 0.1667, 0.4349], ["Ga", 0.3333, 0.5, 0.4349], ["Ga", 0.5, 0.8333, 0.4349], ["Ga", 0.5, 0.3333, 0.4349], ["Ga", 0.6667, 0.6667, 0.4349], ["Ga", 0.8333, 1.0, 0.4349], ["Ga", 0.6667, 0.1667, 0.4349], ["Ga", 0.8333, 0.5, 0.4349], ["Ga", 0.0, 0.8333, 0.4349], ["Ga", 1.0, 0.3333, 0.4349], ["N", 0.0, 0.5, 0.4212], ["N", 0.1667, 0.8333, 0.4212], ["N", 0.0, 0.0, 0.4212], ["N", 0.1667, 0.3333, 0.4212], ["N", 0.3333, 0.6667, 0.4212], ["N", 0.3333, 0.1667, 0.4212], ["N", 0.5, 0.5, 0.4212], ["N", 0.6667, 0.8333, 0.4212], ["N", 0.5, 0.0, 0.4212], ["N", 0.6667, 0.3333, 0.4212], ["N", 0.8333, 0.6667, 0.4212], ["N", 0.8333, 0.1667, 0.4212], ["Ga", 0.0, 0.5, 0.3792], ["Ga", 0.1667, 0.8333, 0.3792], ["Ga", 0.0, 0.0, 0.3792], ["Ga", 0.1667, 0.3333, 0.3792], ["Ga", 0.3333, 0.6667, 0.3792], ["Ga", 0.3333, 0.1667, 0.3792], ["Ga", 0.5, 0.5, 0.3792], ["Ga", 0.6667, 0.8333, 0.3792], ["Ga", 0.5, 0.0, 0.3792], ["Ga", 0.6667, 0.3333, 0.3792], ["Ga", 0.8333, 0.6667, 0.3792], ["Ga", 0.8333, 0.1667, 0.3792], ["N", 0.1667, 0.6667, 0.3654], ["N", 0.3333, 1.0, 0.3654], ["N", 0.1667, 0.1667, 0.3654], ["N", 0.3333, 0.5, 0.3654], ["N", 0.5, 0.8333, 0.3654], ["N", 0.5, 0.3333, 0.3654], ["N", 0.6667, 0.6667, 0.3654], ["N", 0.8333, 1.0, 0.3654], ["N", 0.6667, 0.1667, 0.3654], ["N", 0.8333, 0.5, 0.3654], ["N", 0.0, 0.8333, 0.3654], ["N", 1.0, 0.3333, 0.3654], ["H", 0.3333, 1.0, 0.3435], ["H", 0.1667, 0.1667, 0.3435], ["H", 0.3333, 0.5, 0.3435], ["H", 0.5, 0.8333, 0.3435], ["H", 0.6667, 0.6667, 0.3435], ["H", 0.6667, 0.1667, 0.3435], ["H", 0.8333, 0.5, 0.3435], ["H", 0.0, 0.8333, 0.3435], ["H", 1.0, 0.3333, 0.3435], ["Ga", 0.0032, 0.504, 0.0008], ["Ga", 0.1693, 0.8329, 0.0056], ["Ga", 0.0014, 0.0034, 0.001], ["Ga", 0.1658, 0.3375, 0.9972], ["Ga", 0.3381, 0.6683, 0.9997], ["Ga", 0.3329, 0.1717, 0.9993], ["Ga", 0.4968, 0.4968, 0.0012], ["Ga", 0.6664, 0.8296, 0.0013], ["Ga", 0.5117, 0.0064, 0.9957], ["Ga", 0.6567, 0.3166, 0.9992], ["Ga", 0.8301, 0.662, 0.0005], ["Ga", 0.8356, 0.1641, 0.999], ["N", 0.1728, 0.6695, 0.0152], ["N", 0.3383, 0.0028, 0.0112], ["N", 0.1664, 0.1725, 0.0144], ["N", 0.3313, 0.4987, 0.0135], ["N", 0.5026, 0.8347, 0.014], ["N", 0.5004, 0.3322, 0.014], ["N", 0.6653, 0.6642, 0.015], ["N", 0.8321, 0.996, 0.0137], ["N", 0.6719, 0.1622, 0.0147], ["N", 0.8285, 0.4924, 0.0121], ["N", 0.9999, 0.831, 0.0133], ["N", 0.0006, 0.3345, 0.013], ["Ga", 0.1681, 0.6661, 0.0567], ["Ga", 0.3367, 0.0023, 0.0551], ["Ga", 0.167, 0.1689, 0.0555], ["Ga", 0.3322, 0.4992, 0.0553], ["Ga", 0.5004, 0.8339, 0.0553], ["Ga", 0.5005, 0.3335, 0.0556], ["Ga", 0.6659, 0.6666, 0.0562], ["Ga", 0.8325, 0.9998, 0.0556], ["Ga", 0.6675, 0.1655, 0.0556], ["Ga", 0.8318, 0.4978, 0.0549], ["Ga", 0.9988, 0.8332, 0.0561], ["Ga", 0.0003, 0.3326, 0.055], ["N", 0.0, 0.5, 0.0695], ["N", 0.1667, 0.8333, 0.0695], ["N", 0.0, 0.0, 0.0695], ["N", 0.1667, 0.3333, 0.0695], ["N", 0.3333, 0.6667, 0.0695], ["N", 0.3333, 0.1667, 0.0695], ["N", 0.5, 0.5, 0.0695], ["N", 0.6667, 0.8333, 0.0695], ["N", 0.5, 0.0, 0.0695], ["N", 0.6667, 0.3333, 0.0695], ["N", 0.8333, 0.6667, 0.0695], ["N", 0.8333, 0.1667, 0.0695], ["Ga", 0.0, 0.5, 0.1115], ["Ga", 0.1667, 0.8333, 0.1115], ["Ga", 0.0, 0.0, 0.1115], ["Ga", 0.1667, 0.3333, 0.1115], ["Ga", 0.3333, 0.6667, 0.1115], ["Ga", 0.3333, 0.1667, 0.1115], ["Ga", 0.5, 0.5, 0.1115], ["Ga", 0.6667, 0.8333, 0.1115], ["Ga", 0.5, 0.0, 0.1115], ["Ga", 0.6667, 0.3333, 0.1115], ["Ga", 0.8333, 0.6667, 0.1115], ["Ga", 0.8333, 0.1667, 0.1115], ["N", 0.1667, 0.6667, 0.1252], ["N", 0.3333, 1.0, 0.1252], ["N", 0.1667, 0.1667, 0.1252], ["N", 0.3333, 0.5, 0.1252], ["N", 0.5, 0.8333, 0.1252], ["N", 0.5, 0.3333, 0.1252], ["N", 0.6667, 0.6667, 0.1252], ["N", 0.8333, 1.0, 0.1252], ["N", 0.6667, 0.1667, 0.1252], ["N", 0.8333, 0.5, 0.1252], ["N", 0.0, 0.8333, 0.1252], ["N", 1.0, 0.3333, 0.1252], ["Ga", 0.1667, 0.6667, 0.1672], ["Ga", 0.3333, 1.0, 0.1672], ["Ga", 0.1667, 0.1667, 0.1672], ["Ga", 0.3333, 0.5, 0.1672], ["Ga", 0.5, 0.8333, 0.1672], ["Ga", 0.5, 0.3333, 0.1672], ["Ga", 0.6667, 0.6667, 0.1672], ["Ga", 0.8333, 1.0, 0.1672], ["Ga", 0.6667, 0.1667, 0.1672], ["Ga", 0.8333, 0.5, 0.1672], ["Ga", 0.0, 0.8333, 0.1672], ["Ga", 1.0, 0.3333, 0.1672], ["N", 0.0, 0.5, 0.1809], ["N", 0.1667, 0.8333, 0.1809], ["N", 0.0, 0.0, 0.1809], ["N", 0.1667, 0.3333, 0.1809], ["N", 0.3333, 0.6667, 0.1809], ["N", 0.3333, 0.1667, 0.1809], ["N", 0.5, 0.5, 0.1809], ["N", 0.6667, 0.8333, 0.1809], ["N", 0.5, 0.0, 0.1809], ["N", 0.6667, 0.3333, 0.1809], ["N", 0.8333, 0.6667, 0.1809], ["N", 0.8333, 0.1667, 0.1809], ["Ga", 0.0, 0.5, 0.2229], ["Ga", 0.1667, 0.8333, 0.2229], ["Ga", 0.0, 0.0, 0.2229], ["Ga", 0.1667, 0.3333, 0.2229], ["Ga", 0.3333, 0.6667, 0.2229], ["Ga", 0.3333, 0.1667, 0.2229], ["Ga", 0.5, 0.5, 0.2229], ["Ga", 0.6667, 0.8333, 0.2229], ["Ga", 0.5, 0.0, 0.2229], ["Ga", 0.6667, 0.3333, 0.2229], ["Ga", 0.8333, 0.6667, 0.2229], ["Ga", 0.8333, 0.1667, 0.2229], ["N", 0.1667, 0.6667, 0.2367], ["N", 0.3333, 1.0, 0.2367], ["N", 0.1667, 0.1667, 0.2367], ["N", 0.3333, 0.5, 0.2367], ["N", 0.5, 0.8333, 0.2367], ["N", 0.5, 0.3333, 0.2367], ["N", 0.6667, 0.6667, 0.2367], ["N", 0.8333, 1.0, 0.2367], ["N", 0.6667, 0.1667, 0.2367], ["N", 0.8333, 0.5, 0.2367], ["N", 0.0, 0.8333, 0.2367], ["N", 1.0, 0.3333, 0.2367], ["H", 0.3333, 1.0, 0.2586], ["H", 0.1667, 0.1667, 0.2586], ["H", 0.3333, 0.5, 0.2586], ["H", 0.5, 0.8333, 0.2586], ["H", 0.6667, 0.6667, 0.2586], ["H", 0.6667, 0.1667, 0.2586], ["H", 0.8333, 0.5, 0.2586], ["H", 0.0, 0.8333, 0.2586], ["H", 1.0, 0.3333, 0.2586], ["O", 0.1699, 0.6426, 0.6916], ["O", 0.8161, 0.5237, 0.6846], ["O", 0.9284, 0.3277, 0.8359], ["O", 0.6517, 0.3385, 0.7349], ["O", 0.1652, 0.9604, 0.9333], ["Si", 0.8293, 0.5126, 0.6493], ["O", 0.0667, 0.345, 0.6855], ["O", 0.879, 0.1807, 0.6406], ["O", 0.7747, 0.2786, 0.7898], ["O", 0.0154, 0.0293, 0.9629], ["O", 0.9156, 0.1463, 0.9041], ["Si", 0.1629, 0.0407, 0.8538], ["O", 0.2203, 0.3047, 0.6426], ["O", 0.3495, 0.3342, 0.7834], ["Si", 0.0526, 0.9094, 0.7971], ["O", 0.4259, 0.1556, 0.7644], ["Y", 0.5999, 0.1997, 0.6744], ["Si", 0.1165, 0.7167, 0.7611], ["Si", 0.5696, 0.1825, 0.9326], ["O", 0.1777, 0.3372, 0.8785], ["Si", 0.2865, 0.6447, 0.6707], ["O", 0.5422, 0.0394, 0.6389], ["O", 0.2762, 0.1832, 0.8396], ["O", 0.1657, 0.3897, 0.9577], ["O", 0.0586, 0.5658, 0.8701], ["O", 0.8844, 0.7919, 0.6842], ["O", 0.2347, 0.1944, 0.7363], ["O", 0.4535, 0.0984, 0.7102], ["Si", 0.4395, 0.4964, 0.7712], ["Y", 0.1463, 0.1968, 0.6979], ["O", 0.4344, 0.5754, 0.8769], ["O", 0.1169, 0.8327, 0.6456], ["Y", 0.7377, 0.8881, 0.7005], ["Si", 0.1921, 0.658, 0.8905], ["O", 0.4209, 0.8098, 0.8159], ["O", 0.7971, 0.6566, 0.9623], ["Si", 0.6179, 0.4474, 0.9007], ["O", 0.4609, 0.3663, 0.8881], ["O", 0.38, 0.8177, 0.6648], ["Si", 0.5395, 0.1742, 0.7404], ["O", 0.6895, 0.1563, 0.9188], ["O", 0.6759, 0.2881, 0.8413], ["O", 0.6595, 0.844, 0.8007], ["Si", 0.6548, 0.6348, 0.9492], ["Y", 0.3308, 0.4299, 0.9155], ["O", 0.508, 0.5075, 0.9616], ["O", 0.0607, 0.5645, 0.9642], ["O", 0.075, 0.915, 0.8313], ["O", 0.644, 0.7806, 0.9583], ["O", 0.7306, 0.8647, 0.7443], ["Si", 0.7265, 0.4542, 0.8442], ["Si", 0.02, 0.8892, 0.6612], ["Si", 0.7643, 0.232, 0.8239], ["Si", 0.5463, 0.9153, 0.6571], ["O", 0.6289, 0.6163, 0.6985], ["Si", 0.7905, 0.641, 0.7013], ["O", 0.6233, 0.8397, 0.6427], ["O", 0.3316, 0.7343, 0.8715], ["O", 0.3936, 0.2114, 0.6438], ["Si", 0.7816, 0.9159, 0.7766], ["O", 0.601, 0.5529, 0.7732], ["O", 0.4237, 0.061, 0.9186], ["Si", 0.7921, 0.1876, 0.7628], ["O", 0.1341, 0.9977, 0.6844], ["O", 0.2036, 0.7842, 0.9098], ["Si", 0.3022, 0.6666, 0.8003], ["O", 0.8366, 0.083, 0.7776], ["O", 0.1639, 0.1907, 0.9186], ["O", 0.8331, 0.6476, 0.7332], ["Si", 0.0659, 0.1849, 0.8905], ["Si", 0.3789, 0.3491, 0.6516], ["Si", 0.0124, 0.5009, 0.8378], ["O", 0.1572, 0.5713, 0.819], ["O", 0.4988, 0.4927, 0.6388], ["Si", 0.2936, 0.1827, 0.7668], ["O", 0.2553, 0.7113, 0.7715], ["Y", 0.2564, 0.8928, 0.6964], ["O", 0.3999, 0.6178, 0.6883], ["O", 0.5361, 0.9487, 0.9597], ["O", 0.6401, 0.5945, 0.9155], ["Si", 0.4758, 0.7357, 0.879], ["O", 0.9079, 0.2847, 0.7407], ["O", 0.6196, 0.3451, 0.925], ["O", 0.9936, 0.5592, 0.7543], ["O", 0.0409, 0.0571, 0.8704], ["O", 0.8459, 0.1527, 0.9607], ["O", 0.8849, 0.5338, 0.8284], ["O", 0.261, 0.5839, 0.6387], ["O", 0.4046, 0.5034, 0.7367], ["Y", 0.7645, 0.505, 0.7687], ["O", 0.9129, 0.0875, 0.6905], ["Si", 0.5085, 0.8041, 0.9466], ["O", 0.9665, 0.5059, 0.6411], ["Si", 0.0908, 0.4709, 0.9425], ["O", 0.5649, 0.1931, 0.9678], ["O", 0.611, 0.4793, 0.8299], ["Si", 0.1575, 0.0927, 0.9453], ["O", 0.373, 0.5697, 0.7926], ["O", 0.7439, 0.4934, 0.8781], ["O", 0.5161, 0.7899, 0.9123], ["O", 0.1643, 0.8243, 0.7349], ["O", 0.0563, 0.7711, 0.7868], ["Si", 0.8469, 0.2008, 0.9282], ["Si", 0.5877, 0.8923, 0.8247], ["O", 0.3897, 0.3728, 0.6874], ["Y", 0.9733, 0.4562, 0.7122], ["O", 0.1981, 0.5525, 0.9152], ["Si", 0.2637, 0.9518, 0.9088], ["O", 0.9026, 0.8851, 0.7871], ["O", 0.9647, 0.9621, 0.6397], ["O", 0.6308, 0.1008, 0.75], ["O", 0.5947, 0.838, 0.8568], ["O", 0.6903, 0.3646, 0.6398], ["O", 0.6195, 0.9884, 0.6866], ["O", 0.2372, 0.9894, 0.8772], ["O", 0.1726, 0.0543, 0.7841], ["O", 0.3699, 0.6775, 0.9607], ["Si", 0.4581, 0.5271, 0.704], ["O", 0.6756, 0.0632, 0.8266], ["Si", 0.9146, 0.2209, 0.6737], ["Y", 0.3935, 0.3989, 0.8442], ["O", 0.8103, 0.2745, 0.6853], ["O", 0.9439, 0.3696, 0.9271], ["O", 0.2996, 0.1988, 0.9622], ["O", 0.8231, 0.645, 0.6372]]}, "definitions": "The barrier for holes is the channel's valence edge less the insulator's, and that for electrons is the insulator's conduction edge less the channel's. By our own rule, the glass's valence edge passes over one filled level for every 20 anions, which in oxides usually puts it 0.2 to 0.7 eV under the highest, and with nitrogen can put it further. Its conduction edge passes over up to as many empty levels that are spread over fewer than ten atoms.", "run_times": ["r²SCAN and HSE06 on the channel's crystal (4 atoms): 11 s on 16 vCPUs (Intel Xeon).", "melt, quench and vibrations of the glass with PET-MAD, 6 runs (116 atoms): 2,917 to 3,143 s each on 4 vCPUs (AMD EPYC).", "r²SCAN relaxation of the glass in the DFT code, 6 runs (116 atoms): 120 to 729 s each on 16 vCPUs (AMD EPYC, Intel Xeon).", "levels of the glass in the DFT code, once with HSE06 and twice with dielectric-dependent PBE0, 6 runs (116 atoms): 244 to 573 s each on 16 vCPUs (AMD EPYC, Intel Xeon).", "melt and quench of the insulator on the channel with PET-MAD, 10 runs (293 atoms): 871 to 1,643 s each on 16 vCPUs (AMD EPYC, Intel Xeon).", "r²SCAN relaxation of the stack in the DFT code, 10 runs (383 atoms): 288 to 1,454 s each on 16 vCPUs (AMD EPYC, Intel Xeon)."]}